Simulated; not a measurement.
{"formula": "Sc2Zr2Co3", "space_group": "I2_13", "property": "relaxed structure and formation energy", "method": {"name": "r²SCAN", "program": "dft", "known_error": "On magnetic metals in our tests, it missed measured formation enthalpies by 0.08 eV per atom and volumes by 2% on average. Its competing phases and elements may have used any of our builds. Put on one zero, their energies agreed within 0.13 meV per atom in nine of ten, but about one magnetic run in fifty ended in another state."}, "notes": ["A learned potential took the relaxation's first steps, and DFT finished it. No distortion of lower symmetry was looked for, except any that an order of spins or orbitals brings, so the crystal may be unstable against one.", "The hull is built from a list of measured and predicted phases of these elements, in the same method. Most of those were relaxed by a learned potential and then loosely by DFT, which in a few left the potential's cell as it was.", "In our tests the cohesive energies of 22 transition metals missed by 0.4 eV per atom on average, and a compound carries its elements' errors in proportion.", "The states at the Fermi level are averaged over about 0.1 eV.", "The formation energy is relative to hcp Sc (ferromagnetic in r²SCAN, unlike the real metal; the moments lower that metal by about 40 meV per Sc atom), ω-Zr (lower in r²SCAN than its usual form) and ferromagnetic fcc Co (lower in r²SCAN than its usual form).", "Our list of phases has no other structure of this formula, so none was compared.", "r²SCAN puts the magnetic metals Cr, Fe and Co too low in energy beside many of their compounds, so one that has been made can seem unstable, most of all where that element is among its competing phases. In our tests, the formation energies of CoSb, Co₂P, Zr₂Co, HfCo₂, FeGe, FeSi and Cr₃Si lay about 0.1 to 0.2 eV per atom above measured ones, but those of Pt's alloys with Cr or Fe (CrPt₃, FePt, FePt₃ and Fe₃Pt) lay about as far below."], "caution": "Some of these results are doubtful; see the notes after them.", "values": {"formation_energy_eV_per_atom": -0.103, "energy_above_hull_meV_per_atom": 193, "cohesive_energy_eV_per_atom": 4.91, "band_gap_eV": 0.0, "states_at_fermi_level_per_eV_per_atom": 0.7, "unenhanced_sommerfeld_coefficient_mJ_per_K2_per_mol_of_atoms": 1.65, "density_g_per_cm3": 6.19, "volume_Å3_per_atom": 17.23, "magnetic_order": "antiferromagnetic", "kind_of_order_is_decided_in_this_method": false, "net_moment_μB_per_formula_unit": 0.0, "dimensions_of_bonding": 3, "is_polar": false, "nearest_neighbours_Å": {"Sc–Co": 2.5, "Zr–Co": 2.62}, "neighbours": {"Sc": "3 Co at 2.50 Å, 4 Zr (1 at 3.10 and 3 at 3.49 Å) and 3 Sc at 3.10 Å [3 more Co at 3.42 Å]", "Zr": "6 Co (3 at 2.62 and 3 at 2.63 Å), 4 Sc (1 at 3.10 and 3 at 3.49 Å) and 3 Zr at 3.35 Å", "Co": "2 Sc at 2.50 Å and 4 Zr (2 at 2.62 and 2 at 2.63 Å)"}, "shortest_distances_of_other_pairs_Å": {"Co–Co": 3.08}, "lowest_mixture_of_other_formulas": [{"formula": "ScZrCo2", "space_group": "Fm-3m", "share_of_atoms": 0.857, "formation_energy_eV_per_atom": -0.344, "structure_is_from": "the Materials Project"}, {"formula": "ScZr8", "space_group": "P6/mmm", "share_of_atoms": 0.08, "formation_energy_eV_per_atom": -0.02, "structure_is_by_analogy": true}, {"formula": "Sc", "share_of_atoms": 0.062}], "energy_above_that_mixture_meV_per_atom": 193}, "structure": {"cell": {"a": 7.842}, "sites": [["Sc", "8a", 0.3126, 0.3126, 0.3126], ["Zr", "8a", 0.0406, 0.0406, 0.0406], ["Co", "12b", 0.2991, 0, 0.25]], "relaxed_in": "r²SCAN", "before_relaxation": {"source": "a calculated one from the Alexandria database", "space_group": "I2_13", "cell": {"a": 7.873}, "sites": [["Sc", "8a", 0.3139, 0.3139, 0.3139], ["Zr", "8a", 0.0439, 0.0439, 0.0439], ["Co", "12b", 0.3096, 0, 0.25]]}}, "notes_on_the_results": {"notes": ["The magnetic order is undecided, since the lowest states are too close to rank with confidence. DFT often gives a metal weak moments that the real one lacks, so this one's may not be real.", "In its magnetic order, a distortion strains the crystal by up to 0.4% and shifts atoms by up to 0.03 Å, which is averaged out in the structure that is given."]}, "run_times": {"relaxation_and_ground_state": ["The learned potential PET-OMat, first guess at the structure, which DFT may not use (14 atoms): 12 s on 4 vCPUs (AMD EPYC).", "r²SCAN single point, 4 runs (14 atoms): from 16 s (6×6×6 k-mesh, light settings) to 49 s (8×8×8 k-mesh) on 4 vCPUs (Intel Xeon), summing to 2.1 min.", "r²SCAN single point, 10 runs (spin-polarised): from 24 s (14 atoms, 6×6×6 k-mesh, light settings) to 20 min (28 atoms, 256 k-points) on 16 vCPUs, summing to 39 min.", "r²SCAN relaxation, 3 runs: from 9 s (14 atoms, 6×6×6 k-mesh, 4 steps) to 43 min (28 atoms, 256 k-points, spin-polarised, 6 steps) on 16 vCPUs (Intel Xeon), summing to 44 min.", "r²SCAN single point, 2 runs (14 atoms, 6×6×6 k-mesh, spin-polarised, light settings): 94 s to 9.7 min each on 16 vCPUs (Intel Xeon).", "r²SCAN single point with band energies, 2 runs (28 atoms, 256 k-points, bands at 146 k-points, spin-polarised): 7.7 to 9.4 min each on 16 vCPUs (Intel Xeon).", "Together these used 30 vCPU-hours."]}}